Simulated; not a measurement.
{"formula": "BiCo2BP2O10", "space_group": "P2_1/m", "property": "lattice thermal conductivity", "of": {"temperature_K": 300}, "method": {"name": "the phonons' Boltzmann equation with three-phonon, four-phonon and isotope scattering but none by spins, and wave-like tunnelling between branches, on forces from r²SCAN+U", "program": "The DFT code, phono3py 4.13 and FourPhonon 1.3, with our own scripts for the force constants", "known_error": "In our test of r²SCAN near 300 K on 44 crystals that are bonded in three dimensions, it lay typically 13% above single crystals' measured values and 50% above polycrystals', and one in ten was off by a factor of 2. None of those was a metal or a magnet, or held hydrogen."}, "notes": ["The conductivity is a mean over directions, for the perfect lattice as it is at 0 K, whether or not that survives to this temperature.", "The force constants were fitted to the forces in 36 randomly displaced supercells, with Born charges found by perturbation theory with PBEsol+U, on the crystal as relaxed in that, with a U of 3.32 eV on Co.", "The forces are those of the antiferromagnetic state that was calculated, at 0 K. Heat that the spins carry is left out, and so is their scattering of phonons. That scattering would lower the lattice's part, above all where the spins are disordered. In our test at 300 K, MnF₂, MnO and MnTe, and NiO and Fe₂O₃ with a U, came out at 0.7 to 1.4 times their measured conductivities, but Cr₂O₃ at 3.4 times.", "The strongest bonds set the cubic forces' share, which says little of a loosely held atom.", "The carriers' medians are weighted by the heat that each mode carries, and that of the free path needn't be the product of the other two. These medians follow whichever modes still carry the heat, so more scattering can raise them.", "Branches are counted from the lowest at each wavevector.", "The phonons' mesh has 147 wavevectors, and a listed mode's share of the heat is that of all its equivalent wavevectors together. The modes nearest Γ also stand for the longer waves that the mesh misses, so their shares, and those of the lowest frequencies, depend on the mesh.", "Tunnelling between branches is in the conductivity, and is left out of the shares of the heat and of the medians.", "The heat capacity and the diffusivity too are the vibrations' alone.", "Wavevectors q are in the reciprocal axes of the conventional cell.", "The vibrations are calculated without spin–orbit coupling, which can shift them with such heavy atoms.", "The remaining notes are on the crystal's structure and ground state.", "In our tests on oxides, the gap in r²SCAN with a U missed measured ones by 0.5 eV on average, and was about as often too wide as too narrow.", "With spin–orbit coupling a gap in r²SCAN+U is usually too narrow, so it needn't be nearer the real one than the gap without.", "r²SCAN+U can choose the wrong magnetic order, or give one to a crystal that really has none."], "caution": "The crystal's structure or ground state is in some doubt; see the notes after the results.", "structure": {"cell": {"a": 5.064, "b": 11.292, "c": 6.441, "beta": 108.2}, "sites": [["Bi", "2e", 0.2478, 0.25, 0.0612], ["Co", "4f", 0.1453, 0.605, 0.6603], ["B", "2e", 0.4327, 0.25, 0.5145], ["P", "4f", 0.299, 0.5638, 0.214], ["O", "2e", 0.1438, 0.25, 0.3596], ["O", "2e", 0.6216, 0.25, 0.3859], ["O", "4f", 0.0959, 0.5465, 0.346], ["O", "4f", 0.145, 0.6245, 0.9954], ["O", "4f", 0.4323, 0.0524, 0.1788], ["O", "4f", 0.4569, 0.1441, 0.6554]], "relaxed_in": "r²SCAN+U (U = 2.3 eV on Co)", "starting_structure": "a measured one from the Crystallography Open Database"}, "values": {"conductivity_W_per_m_K": 3.5, "conductivity_by_axis_W_per_m_K": {"a": 3.5, "b": 3.1, "c": 3.6}, "principal_conductivities_W_per_m_K": [3.1, 3.4, 3.9], "isotopically_pure_conductivity_W_per_m_K": 3.5, "conductivity_in_100_nm_grains_W_per_m_K": 2.4, "conductivity_by_axis_within_one_100_nm_grain_W_per_m_K": {"a": 2.2, "b": 2.5, "c": 2.5}, "frequency_below_which_heat_is_carried_in_100_nm_grains_cm-1": {"50%": 64, "90%": 246}, "percent_of_heat_by_the_lowest_three_branches_in_100_nm_grains": 57, "lattice_thermal_diffusivity_mm2_per_s": 1.4, "isochoric_heat_capacity_MJ_per_m3_K": 2.46, "heat_carriers": {"median_free_path_nm": 39, "median_speed_km_per_s": 3.0, "median_lifetime_ps": 13, "percent_of_heat_capacity_that_carries_half_the_heat": 0.5}, "frequency_below_which_heat_is_carried_cm-1": {"50%": 51, "90%": 182}, "percent_of_heat_by_frequency_cm-1": {"0 to 50": 48, "50 to 100": 33, "100 to 150": 6, "150 to 200": 5, "200 to 250": 2, "250 to 300": 2, "over 300": 5}, "percent_of_heat_by_branch": {"1": 22, "2": 32, "3": 15, "4": 4, "5": 5, "6": 1, "7 to 96": 21}, "modes_that_carry_the_most_heat": [{"branch": 2, "at": "q = (1/7, 0, 0)", "equivalent_wavevectors": 2, "frequency_cm-1": 35, "speed_km_per_s": 3.4, "lifetime_ps": 71, "percent_of_heat": 8.0}, {"branch": 2, "at": "q = (0, 0, 1/7)", "equivalent_wavevectors": 2, "frequency_cm-1": 26, "speed_km_per_s": 3.4, "lifetime_ps": 62, "percent_of_heat": 5.4}, {"branch": 2, "at": "q = (1/7, 1/3, 0)", "equivalent_wavevectors": 4, "frequency_cm-1": 45, "speed_km_per_s": 3.3, "lifetime_ps": 24, "percent_of_heat": 4.5}, {"branch": 3, "at": "q = (0, 0, 1/7)", "equivalent_wavevectors": 2, "frequency_cm-1": 45, "speed_km_per_s": 5.4, "lifetime_ps": 19, "percent_of_heat": 4.2}, {"branch": 1, "at": "q = (0, 0, 1/7)", "equivalent_wavevectors": 2, "frequency_cm-1": 26, "speed_km_per_s": 3.5, "lifetime_ps": 45, "percent_of_heat": 4.1}, {"branch": 3, "at": "q = (1/7, 0, −1/7)", "equivalent_wavevectors": 2, "frequency_cm-1": 61, "speed_km_per_s": 4.8, "lifetime_ps": 19, "percent_of_heat": 4.0}, {"branch": 3, "at": "q = (1/7, 0, 0)", "equivalent_wavevectors": 2, "frequency_cm-1": 52, "speed_km_per_s": 4.3, "lifetime_ps": 15, "percent_of_heat": 2.6}, {"branch": 1, "at": "q = (0, 1/3, 0)", "equivalent_wavevectors": 2, "frequency_cm-1": 27, "speed_km_per_s": 3.0, "lifetime_ps": 24, "percent_of_heat": 2.6}], "heat_capacity_weighted_anharmonic_linewidth_percent_of_frequency": 2.0, "cubic_forces_at_classical_thermal_displacements_percent_of_harmonic": 13, "four_phonon_percent_of_heat_carrying_phonons_scattering": 6, "tunnelling_percent_of_conductivity": 11}, "ground_state": {"method": "r²SCAN+U", "program": "dft", "energy_above_hull_meV_per_atom": 0, "magnetic_order": "antiferromagnetic"}, "notes_on_the_results": {"notes": ["The direction of the lowest principal value lies along b.", "The conductivity would be 7% higher without four-phonon scattering, and unchanged in the relaxation-time approximation.", "Our own correction for the longest sound waves, which phono3py's mesh samples poorly, gives 19% of the conductivity.", "The grains' walls are taken to scatter every phonon. The conductivity in grains includes 0.37 W/(m K) of tunnelling, which was calculated again with the walls' scattering added to the modes' widths. The values by axis within one grain include tunnelling.", "Tunnelling isn't calculated again for the mean values without four-phonon scattering and with one isotope of each element, but is held at 0.37 W/(m K).", "By the fitted force constants, the lowest optical mode at Γ is 75 cm⁻¹, with 38% of its kinetic energy on Bi, 27% on O and 24% on Co; and the lowest mode of the waves that double the cell, at q = (0, 1/2, 0), is 43 cm⁻¹, with 39% of its kinetic energy on Bi, 28% on O, 21% on Co and 11% on P. A mode can be low because its atoms are heavy, so these shares needn't show which atom is held most loosely.", "A separate calculation of its harmonic spectrum, by frozen waves, found no imaginary mode at its own wavevectors.", "The remaining notes are on the crystal's structure and ground state.", "The ground state's band edges weren't searched for again with spin–orbit coupling, so its gap with that may be too wide."]}, "run_times": {"this_property": ["Drawing of randomly displaced supercells: 11 s on 4 vCPUs (AMD EPYC).", "r²SCAN+U single point, 40 runs (spin-polarised): from 75 s (192 atoms, 1 k-point) to 19 min (320 atoms, 4 k-points) on 16 vCPUs (AMD EPYC), summing to 3.7 h.", "PBEsol+U single point, 3 runs (64 atoms, spin-polarised): from 21 s (20 k-points) to 53 s (60 k-points) on 16 vCPUs (AMD EPYC), summing to 96 s.", "PBEsol+U search for the lowest filling of the orbitals (64 atoms, 4 k-points, spin-polarised, light settings): 76 s on 16 vCPUs (AMD EPYC).", "PBEsol+U relaxation (64 atoms, 20 k-points, spin-polarised, 6 steps): 40 s on 16 vCPUs (AMD EPYC).", "PBEsol+U single point with band energies, 3 runs (64 atoms, 60 k-points, spin-polarised): from 56 s (bands at 10 k-points) to 1.8 min (bands at 50 k-points) on 16 vCPUs, summing to 4.3 min.", "PBEsol+U DFPT permittivity and Born charges with their ground state (64 atoms, 20 k-points, spin-polarised): 49 min on 16 vCPUs (AMD EPYC).", "phono3py and FourPhonon, phonon Boltzmann transport with three-phonon scattering and randomly sampled four-phonon processes, after a fit of force constants to given forces (32 atoms, 147 three-phonon q-points): 11 min on 16 vCPUs (AMD EPYC).", "Together these used 77 vCPU-hours."]}}